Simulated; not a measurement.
{"formula": "Y2Co3Al9", "space_group": "Cmcm", "property": "optical response and colour of a metal", "method": {"name": "r²SCAN", "program": "dft", "known_error": "In our tests on 21 metals, its reflectance near 633 nm missed the measured one by 4 percentage points in the median, but by 19 to 28 in copper, TiN and AuAl₂, and in an earlier test by 38 in VN."}, "notes": ["The spectrum is that of independent particles, without local fields or spin–orbit coupling. The free electrons' damping isn't calculated, but taken as 0.1 eV. The transitions between bands are smeared by 0.1 eV, and their lifetimes, which would smooth peaks and dips, are left out.", "A reflectance is a flat surface's at normal incidence, and the colour is that of its mirror reflection in daylight. They and ε are means over polarisations. The film is free-standing and has that mean ε, and the sunlight is AM1.5G. The sphere is far smaller than the wavelength, and a value for a range is a mean over photon energy.", "The lowest plasmon is taken as the first energy at which ε₁ rises through zero with an ε₂ under 2, or under 5 if that zero is sharp. The strongest peak of energy loss can lie far higher. Over 8 eV ε₁ often grazes zero, so the plasmon can be many eV wide, and another zero could have counted. Its energy hasn't been tested against measurement."], "structure": {"cell": {"a": 12.646, "b": 7.432, "c": 9.242}, "sites": [["Y", "8g", 0.1597, 0.1676, 0.25], ["Co", "4a", 0, 0, 0], ["Co", "8e", 0.329, 0, 0], ["Al", "4c", 0, 0.8736, 0.25], ["Al", "8f", 0, 0.3321, 0.0374], ["Al", "8g", 0.1073, 0.5538, 0.25], ["Al", "16h", 0.1688, 0.1667, 0.571]], "relaxed_in": "r²SCAN", "starting_structure": "a measured one from the Crystallography Open Database"}, "values": {"unscreened_plasma_energy_of_free_electrons_eV": 2.85, "least_unscreened_plasma_energy_over_polarisations_eV": 2.05, "polarisation_of_plasmon_and_onset": "along a", "lowest_plasmon_eV": 16.64, "interband_onset_eV": null, "reflectance_percent": {"450 nm": 53, "550 nm": 52, "633 nm": 52, "650 nm": 52}, "permittivity_at_633_nm": {"ε1": 12, "ε2": 24}, "interband_ε2": {"0.5 eV": 37, "0.75 eV": 17, "1 eV": 10, "1.25 eV": 15, "1.5 eV": 19, "2 eV": 24, "3 eV": 22, "5 eV": 11}, "colour_CIELAB": {"L*": 77, "a*": 0, "b*": -1, "C*": 1}, "sunlight_absorbed_by_an_opaque_piece_percent": 49, "daylight_through_a_10_nm_film_percent": 18, "width_of_hyperbolic_range_eV": 0.0, "absorption_of_a_small_sphere_in_water_um2_per_um3": {"400 to 700 nm": 9.3, "700 to 1350 nm": 3.7}, "mean_interband_ε2_from_800_to_2500_nm": 18}, "ground_state": {"method": "r²SCAN", "program": "dft", "energy_above_hull_meV_per_atom": 0, "magnetic_order": "none"}, "notes_on_the_results": {"notes": ["The free electrons' plasma energy is 2.85 eV (3.3 along a, 3.0 along b and 2.0 along c). The plasmon is given for light polarised along a, where the crystal conducts best. That polarisation's ε₁ first rises through zero at 0.93 eV, but with an ε₂ of 9.2 that is too damped to count as a plasmon. The lowest zero that is sharp, or has little loss, is the plasmon at 16.64 eV.", "Up to 8 eV, the mean ε₂ of the transitions between bands has a local peak of 24 at 1.9 eV. For light polarised along a, the ε₂ of the transitions between bands is already over 1 at 0.3 eV, the lowest energy that is looked at, so no onset is given. A clear window, in which it stays under 1 just above the plasmon, is looked for only where the plasmon lies under 5 eV.", "At 633 nm, depending on the polarisation, it reflects 50% along a, 52% along b and 54% along c, a contrast of 4 points.", "Between 0.5 and 5 eV, a small sphere of it in water absorbs with its most prominent peak at 0.91 eV, where its cross-section for each volume is 6.9 μm² per μm³ and ε is −1.6 + 9.6i for the polarisation that absorbs most. By 5 eV that cross-section has risen further, to 48. The sphere's plasmon needs ε₁ near −3.5 and a small ε₂.", "From 3.15 eV to 3.91 eV, ε₁ is negative for one polarisation and positive for another, and that is the widest of several such stretches. But to count as hyperbolic it has to be larger in size than ε₂ in both, and no such range is 0.05 eV wide. Within that stretch it comes nearest at 3.44 eV, where ε is −2.2 + 20i along a, −0.92 + 20i along b and 1.8 + 17i along c."]}, "run_times": {"this_property": ["r²SCAN single point with independent-particle optics (28 atoms, 144 k-points, 181 empty bands): 46 min on 16 vCPUs (AMD EPYC)."]}}